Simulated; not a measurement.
{"formula": "W3MoTe6Se2", "space_group": "P-6m2", "property": "lattice thermal conductivity", "of": {"temperature_K": 600}, "method": {"name": "the phonons' Boltzmann equation with three-phonon, four-phonon and isotope scattering, and wave-like tunnelling between branches, on forces from r²SCAN+rVV10", "program": "The DFT code, phono3py 4.13 and FourPhonon 1.3, with our own scripts for the force constants", "known_error": "In our test of r²SCAN+rVV10 near 300 K on 14 crystals of layers or chains, and none of molecules, it was typically a factor of 1.4 from the measured value, and mostly too high."}, "notes": ["The conductivity is a mean over directions, for the perfect lattice as it is at 0 K, whether or not that survives to this temperature.", "Across weak bonds the value is the least sure: in three layered crystals, other random supercells moved it by 11 to 24%, and the ratio of the best direction to the worst by up to 37%.", "The strongest bonds set the cubic forces' share, which says little of a loosely held atom.", "The carriers' medians are weighted by the heat that each mode carries, and that of the free path needn't be the product of the other two. These medians follow whichever modes still carry the heat, so more scattering can raise them.", "The carriers' speed along a direction is only its part that way, and the figures that name no direction are of the mean.", "Branches are counted from the lowest at each wavevector.", "The phonons' mesh has 675 wavevectors, and a listed mode's share of the heat is that of all its equivalent wavevectors together. The modes nearest Γ also stand for the longer waves that the mesh misses, so their shares, and those of the lowest frequencies, depend on the mesh.", "Tunnelling between branches is in the conductivity, and is left out of the shares of the heat and of the medians.", "The grains' walls are taken to scatter every phonon. The values by axis within one grain include tunnelling.", "The crystal is taken as perfectly ordered, and any mixing of its elements on one kind of site, as in a solid solution, would usually lower the conductivity, and greatly if their masses differ widely.", "An element's sites are numbered in the order in which the structure lists them.", "Wavevectors q are in the reciprocal axes of the conventional cell.", "The values leave out spin–orbit coupling.", "The remaining notes are on the crystal's structure and ground state.", "With spin–orbit coupling a gap in r²SCAN+rVV10 is usually too narrow, so it needn't be nearer the real one than the gap without."], "caution": "Some of these results are doubtful; see the notes after them.", "structure": {"cell": {"a": 3.478, "c": 27.865}, "sites": [["W", "1a", 0, 0, 0], ["W", "2h", "1/3", "2/3", 0.2572], ["Mo", "1b", 0, 0, 0.5], ["Te", "2g", 0, 0, 0.1918], ["Te", "2g", 0, 0, 0.3227], ["Te", "2h", "1/3", "2/3", 0.0654], ["Se", "2h", "1/3", "2/3", 0.4424]], "relaxed_in": "r²SCAN+rVV10", "starting_structure": "a calculated one from the Alexandria database"}, "values": {"conductivity_W_per_m_K": 11, "conductivity_by_axis_W_per_m_K": {"a": 16, "b": 16, "c": 0.59}, "isotopically_pure_conductivity_W_per_m_K": 11, "conductivity_in_100_nm_grains_W_per_m_K": 6.1, "conductivity_by_axis_within_one_100_nm_grain_W_per_m_K": {"a": 9.1, "b": 9.1, "c": 0.24}, "frequency_below_which_heat_is_carried_in_100_nm_grains_cm-1": {"50%": 63, "90%": 109}, "percent_of_heat_by_the_lowest_three_branches_in_100_nm_grains": 24, "lattice_thermal_diffusivity_mm2_per_s": 6.4, "isochoric_heat_capacity_MJ_per_m3_K": 1.68, "heat_carriers": {"median_free_path_nm": 65, "median_speed_km_per_s": 2.3, "median_lifetime_ps": 24, "percent_of_heat_capacity_that_carries_half_the_heat": 2.8}, "heat_carriers_along_the_best_direction": {"median_speed_km_per_s": 1.9, "median_lifetime_ps": 23, "percent_of_heat_capacity_that_carries_half_the_heat": 1.8}, "heat_carriers_along_the_worst_direction": {"median_speed_km_per_s": 1.3, "median_lifetime_ps": 110, "percent_of_heat_capacity_that_carries_half_the_heat": 0.03}, "frequency_below_which_heat_is_carried_cm-1": {"50%": 50, "90%": 96}, "percent_of_heat_by_frequency_cm-1": {"0 to 20": 5, "20 to 40": 33, "40 to 60": 23, "60 to 80": 19, "80 to 100": 11, "100 to 120": 4, "over 120": 5}, "percent_of_heat_by_branch": {"1": 8, "2": 8, "3": 8, "4": 8, "5": 7, "6": 6, "7 to 36": 55}, "modes_that_carry_the_most_heat": [{"branch": 8, "at": "q = (1/15, 0, 1/3)", "equivalent_wavevectors": 12, "frequency_cm-1": 30, "speed_km_per_s": 3.6, "lifetime_ps": 84, "percent_of_heat": 5.0}, {"branch": 7, "at": "q = (1/15, 0, 0)", "equivalent_wavevectors": 6, "frequency_cm-1": 30, "speed_km_per_s": 3.8, "lifetime_ps": 100, "percent_of_heat": 3.8}, {"branch": 3, "at": "q = (1/15, 0, 1/3)", "equivalent_wavevectors": 12, "frequency_cm-1": 20, "speed_km_per_s": 2.5, "lifetime_ps": 110, "percent_of_heat": 2.8}, {"branch": 9, "at": "q = (1/15, 0, 1/3)", "equivalent_wavevectors": 12, "frequency_cm-1": 32, "speed_km_per_s": 3.2, "lifetime_ps": 66, "percent_of_heat": 2.1}, {"branch": 2, "at": "q = (1/15, 0, 0)", "equivalent_wavevectors": 6, "frequency_cm-1": 20, "speed_km_per_s": 2.5, "lifetime_ps": 130, "percent_of_heat": 2.1}, {"branch": 9, "at": "q = (1/15, 1/15, 1/3)", "equivalent_wavevectors": 12, "frequency_cm-1": 49, "speed_km_per_s": 3.3, "lifetime_ps": 53, "percent_of_heat": 1.9}, {"branch": 12, "at": "q = (1/15, 0, 1/3)", "equivalent_wavevectors": 12, "frequency_cm-1": 40, "speed_km_per_s": 3.6, "lifetime_ps": 46, "percent_of_heat": 1.9}, {"branch": 10, "at": "q = (1/15, 1/15, 1/3)", "equivalent_wavevectors": 12, "frequency_cm-1": 50, "speed_km_per_s": 3.1, "lifetime_ps": 46, "percent_of_heat": 1.4}], "heat_capacity_weighted_anharmonic_linewidth_percent_of_frequency": 0.75, "cubic_forces_at_classical_thermal_displacements_percent_of_harmonic": 19, "four_phonon_percent_of_heat_carrying_phonons_scattering": 6, "tunnelling_percent_of_conductivity": 1}, "ground_state": {"method": "r²SCAN+rVV10", "program": "dft", "energy_above_hull_meV_per_atom": 59, "magnetic_order": "none"}, "notes_on_the_results": {"notes": ["The force constants were fitted to the forces in 90 randomly displaced supercells, without the long-range forces of Born charges, which couldn't be calculated.", "The conductivity would be 8% higher without four-phonon scattering, and 10% lower in the relaxation-time approximation.", "Our own correction for the longest sound waves, which phono3py's mesh samples poorly, gives 8% of the conductivity.", "By the fitted force constants, the lowest optical mode at Γ is 15 cm⁻¹, moving the atoms mostly perpendicular to c, with 58% of its kinetic energy on Te (29% on Te2 and 29% on Te1) and 42% on W (42% on W2); and the lowest mode of the waves that double the cell, at A, is 8 cm⁻¹, moving the atoms mostly perpendicular to c, with 58% of its kinetic energy on Te (27% on Te3 and 16% on Te1) and 42% on W (22% on W2 and 20% on W1). Under 40 cm⁻¹ the fit can be off by tens of cm⁻¹, and can hide a weak instability. A mode can be low because its atoms are heavy, so these shares needn't show which atom is held most loosely.", "In its harmonic spectrum, by frozen waves, a mode at Γ or on the zone's boundary is too soft, beside the calculation's noise, to be sure of its frequency or that it's real.", "The remaining notes are on the crystal's structure and ground state.", "In r²SCAN+rVV10, a gap as narrow as this crystal's is often half the real one, or less."]}, "run_times": {"this_property": ["Drawing of randomly displaced supercells: 1 s on 4 vCPUs (AMD EPYC).", "r²SCAN+rVV10 single point, 94 runs: from 15 s (36 atoms, 16 k-points) to 3.1 min (60 atoms, 48 k-points) on 16 vCPUs (Intel Xeon), summing to 86 min.", "phono3py and FourPhonon, phonon Boltzmann transport with three-phonon scattering and randomly sampled four-phonon processes, after a fit of force constants to given forces (12 atoms, 675 three-phonon q-points): 3.9 min on 16 vCPUs (Intel Xeon).", "Together these used 24 vCPU-hours."]}}